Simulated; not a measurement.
{"material": "amorphous Al₆₉Zr₁₇Mg₁₄ oxide", "family": "silicate glasses and oxynitrides", "design": {"base": "Al", "second": "Mg", "second_percent": 14, "third": "Zr", "third_percent": 17, "fourth": null, "fourth_percent": 0, "nitrogen": 0}, "nominal_atomic_percent": {"Al": 27.44, "Mg": 5.57, "O": 60.24, "Zr": 6.76}, "method": "One cell of this glass, which learned potentials quenched from the melt and DFT then relaxed. One cell's values scatter about the glass's. Springs kept the hot anions from pairing. So fast a quench leaves more disorder than a real glass has, and the composition may really crystallise or unmix. VASP then calculated the cells in r²SCAN+rVV10 at one k-point, without spin. A cell counts as relaxed if no force is over 0.15 eV/Å. A learned potential proposes how the ions follow a strain or a field, and directions in which it slides are pinned. That can leave one cell's modulus a fifth too high. The moduli are Voigt's averages, an upper bound. Neighbours are counted within 1.32 times the cation's usual distance to its three nearest anions, and their means are over the cations. The mean bond length averages each kind of bond's median. The formation energy is from the elements' crystals and molecules, whose runs had their own cutoff and k-meshes, with no correction. The electrons' responses are plain r²SCAN's. The spectrum is of independent electrons on a finer mesh, with the empty bands raised by HSE06's shift. Tauc's line is fitted where α is 30,000 to 200,000 per cm, and no gap is given where it ends well below the cells' lowest transitions. The index is at 633 nm, from ε∞ in a finite field, with that spectrum's dispersion.", "check_against_measurements": {"summary": "Against measurements on dense films and bulk glasses of oxides and oxynitrides, this method's mean error, and its root-mean-square error in a change, were: density 1% low and 5% (45 cases); Young's modulus 18% low and 21% (29 cases); index 1% high and 3% (34 cases); dielectric constant κ 3% low and 37% (76 cases); Tauc gap 13% low and 23% (31 cases, and 1 with no value). Over amorphous materials of all sorts, they were 1% high and 2% for 50 bond lengths, and 1% high and 13% for 53 coordination numbers. No formation energy or thermal conductivity was compared.", "properties": {"density": {"bar": "met", "least_change_taken_as_resolved": "12%"}, "Young's modulus": {"bar": "missed, with an error in a change of 21% (23% among films), against a bar of 11% and 64% for predicting no change", "least_change_taken_as_resolved": "26%"}, "refractive index": {"bar": "missed, with an error in a change of 4.1% among films, against a bar of 3.5% and 19% for predicting no change", "least_change_taken_as_resolved": "7%"}, "dielectric constant κ": {"bar": "missed, with an error in a change of 37% (45% among films), against a bar of 15% and 90% for predicting no change", "least_change_taken_as_resolved": "57%"}, "Tauc gap": {"bar": "missed, with an error in a change of 23%, against a bar of 9% and 39% for predicting no change", "least_change_taken_as_resolved": "26%"}, "mean bond length": {"bar": "missed, with an error in a change of 2.7% among films, against a bar of 2% and 22% for predicting no change", "least_change_taken_as_resolved": "4%"}, "mean coordination number": {"bar": "missed, with an error in a change of 13% (15% among films), against a bar of 10% and 69% for predicting no change", "least_change_taken_as_resolved": "17%"}}}, "atoms_in_the_cell": {"Al": 28, "Mg": 6, "O": 62, "Zr": 7}, "density_g_per_cm3": 3.575, "youngs_modulus_gpa": 129.584, "mean_coordination": 4.878, "mean_bond_length_angstrom": 1.908, "formation_energy_ev_per_atom": -3.262, "static_dielectric_constant": 11.02, "refractive_index": 1.767, "tauc_gap_ev": 5.812, "bulk_modulus_gpa": 98.592, "shear_modulus_gpa": 50.582, "electronic_dielectric_constant": 3.061, "hse06_gap_between_levels_at_gamma_ev": 5.539, "failures": [], "structure_from_the_learned_potential": {"cubic_cell_side_angstrom": 10.57, "positions_angstrom": {"Al": [[10.19, 4.465, 0.347], [10.177, 4.113, 4.792], [7.434, 1.111, 3.979], [3.243, 0.963, 8.041], [1.191, 6.218, 6.236], [10.279, 1.116, 4.216], [2.798, 4.68, 8.918], [6.176, 0.959, 9.936], [4.483, 6.835, 2.373], [8.306, 9.038, 3.302], [0.575, 8.956, 4.563], [0.897, 6.807, 9.29], [6.875, 7.855, 6.554], [1.321, 2.466, 2.45], [8.14, 3.014, 8.949], [5.672, 9.12, 3.888], [7.386, 5.585, 0.148], [5.9, 5.178, 7.969], [9.538, 0.474, 1.51], [9.513, 7.53, 1.348], [3.499, 3.611, 1.178], [0.08, 4.346, 7.895], [2.57, 8.631, 2.9], [3.16, 3.482, 6.68], [9.981, 8.393, 7.343], [5.057, 9.657, 8.142], [2.434, 0.803, 5.007], [7.831, 10.45, 7.856]], "Mg": [[4.496, 2.914, 3.933], [4.393, 6.686, 9.936], [1.096, 9.475, 10.268], [6.884, 2.879, 1.58], [9.873, 1.415, 6.914], [2.469, 8.246, 7.43]], "O": [[3.54, 9.807, 7.303], [5.35, 7.157, 0.967], [7.321, 10.22, 9.542], [0.14, 2.964, 1.01], [3.273, 1.714, 6.342], [1.695, 4.492, 7.044], [8.546, 4.401, 4.242], [2.653, 6.578, 8.896], [2.262, 4.163, 2.354], [5.119, 8.534, 9.46], [10.166, 5.671, 1.626], [0.864, 4.828, 9.641], [0.777, 0.957, 5.634], [4.171, 8.067, 3.628], [0.062, 6.162, 7.716], [0.558, 8.001, 6.012], [6.477, 9.524, 7.097], [2.536, 2.081, 0.922], [8.06, 7.221, 0.319], [6.466, 4.989, 5.47], [2.676, 9.678, 1.483], [5.17, 5.608, 3.371], [5.539, 0.158, 0.788], [4.748, 0.047, 3.573], [7.055, 2.416, 10.231], [9.709, 3.745, 6.444], [2.589, 2.767, 8.591], [3.734, 4.208, 5.163], [9.462, 10.098, 7.411], [0.362, 7.624, 0.246], [6.343, 7.604, 4.857], [10.372, 0.441, 10.526], [9.709, 9.845, 4.194], [2.851, 6.826, 6.058], [2.169, 9.729, 4.354], [7.238, 4.852, 1.77], [0.642, 5.521, 4.689], [7.903, 1.671, 7.631], [0.314, 2.895, 3.865], [0.936, 7.891, 3.198], [8.679, 4.505, 10.02], [2.059, 0.344, 9.22], [4.941, 0.832, 8.693], [6.634, 8.725, 2.433], [8.771, 1.67, 5.036], [0.341, 0.866, 2.56], [2.799, 6.856, 1.961], [3.635, 4.722, 10.47], [0.795, 8.455, 8.522], [7.189, 10.017, 4.385], [10.089, 2.746, 8.674], [9.038, 9.326, 1.634], [8.087, 1.334, 2.309], [8.461, 7.612, 7.063], [6.329, 2.371, 4.516], [5.603, 6.753, 7.157], [2.781, 1.766, 3.525], [7.234, 4.053, 7.778], [4.875, 2.787, 1.943], [8.709, 7.273, 3.136], [6.087, 5.639, 9.601], [4.262, 4.51, 7.704]], "Zr": [[1.239, 5.877, 2.739], [1.054, 1.928, 9.934], [7.584, 3.346, 5.874], [7.297, 5.826, 3.587], [6.549, 8.728, 0.419], [3.907, 0.635, 1.912], [4.595, 6.063, 5.386]]}}, "structure_relaxed_by_dft": {"cubic_cell_side_angstrom": 10.555, "positions_angstrom": {"Al": [[10.173, 4.457, 0.346], [10.154, 4.108, 4.784], [7.417, 1.105, 3.978], [3.247, 0.969, 8.025], [1.175, 6.212, 6.228], [10.267, 1.118, 4.202], [2.788, 4.68, 8.892], [6.173, 0.961, 9.934], [4.475, 6.814, 2.367], [8.288, 9.026, 3.295], [0.567, 8.939, 4.552], [0.898, 6.8, 9.283], [6.861, 7.85, 6.543], [1.32, 2.464, 2.441], [8.134, 3.014, 8.943], [5.655, 9.11, 3.888], [7.371, 5.581, 0.149], [5.902, 5.177, 7.943], [9.53, 0.467, 1.502], [9.504, 7.512, 1.355], [3.506, 3.601, 1.169], [0.07, 4.348, 7.892], [2.559, 8.602, 2.883], [3.143, 3.475, 6.664], [9.966, 8.377, 7.34], [5.052, 9.647, 8.133], [2.452, 0.787, 4.992], [7.826, 10.437, 7.837]], "Mg": [[4.488, 2.928, 3.924], [4.392, 6.676, 9.919], [1.097, 9.459, 10.255], [6.886, 2.875, 1.594], [9.87, 1.412, 6.895], [2.472, 8.24, 7.425]], "O": [[3.54, 9.803, 7.284], [5.356, 7.133, 0.97], [7.316, 10.207, 9.524], [0.153, 2.958, 1.004], [3.284, 1.711, 6.323], [1.691, 4.496, 7.05], [8.525, 4.401, 4.25], [2.653, 6.573, 8.882], [2.267, 4.151, 2.341], [5.109, 8.527, 9.453], [10.139, 5.654, 1.631], [0.862, 4.832, 9.63], [0.789, 0.961, 5.618], [4.164, 8.055, 3.611], [0.052, 6.161, 7.712], [0.539, 7.984, 5.997], [6.466, 9.519, 7.083], [2.541, 2.068, 0.917], [8.057, 7.21, 0.316], [6.435, 4.975, 5.487], [2.679, 9.661, 1.474], [5.153, 5.586, 3.371], [5.536, 0.16, 0.797], [4.725, 0.054, 3.602], [7.065, 2.41, 10.232], [9.703, 3.733, 6.44], [2.587, 2.761, 8.564], [3.694, 4.208, 5.143], [9.454, 10.083, 7.39], [0.373, 7.606, 0.257], [6.33, 7.586, 4.848], [10.356, 0.441, 10.502], [9.693, 9.838, 4.179], [2.833, 6.822, 6.053], [2.162, 9.7, 4.342], [7.228, 4.847, 1.77], [0.635, 5.513, 4.684], [7.897, 1.672, 7.619], [0.302, 2.896, 3.846], [0.917, 7.872, 3.183], [8.666, 4.505, 10.004], [2.065, 0.338, 9.206], [4.941, 0.835, 8.687], [6.617, 8.725, 2.43], [8.761, 1.67, 5.026], [0.35, 0.862, 2.548], [2.792, 6.844, 1.956], [3.635, 4.702, 10.438], [0.799, 8.449, 8.511], [7.176, 9.997, 4.388], [10.07, 2.748, 8.674], [9.03, 9.308, 1.63], [8.086, 1.321, 2.312], [8.439, 7.598, 7.078], [6.316, 2.374, 4.5], [5.583, 6.761, 7.152], [2.774, 1.769, 3.515], [7.229, 4.047, 7.772], [4.878, 2.776, 1.936], [8.687, 7.261, 3.133], [6.079, 5.63, 9.578], [4.261, 4.511, 7.671]], "Zr": [[1.235, 5.858, 2.735], [1.062, 1.92, 9.917], [7.57, 3.33, 5.874], [7.273, 5.817, 3.592], [6.549, 8.718, 0.417], [3.905, 0.635, 1.92], [4.576, 6.047, 5.392]]}}, "run_times": ["melt and quench on the learned potential PET-MAD-S 1.6 (with VASP's single points, to correct its pressure), 6 runs (100 to 103 atoms): 2,466 to 7,815 s each on 4 vCPUs (AMD EPYC, Intel Xeon).", "r²SCAN+rVV10 relaxation in VASP, 6 runs (100 to 103 atoms): 227 to 429 s each on 16 vCPUs (AMD EPYC).", "r²SCAN response to a field in VASP, 4 runs (101 to 103 atoms): 1,350 to 1,938 s each on 16 vCPUs (AMD EPYC).", "r²SCAN+rVV10 force constants in VASP, 4 runs (101 to 103 atoms): 425 to 646 s each on 16 vCPUs (AMD EPYC, Intel Xeon).", "r²SCAN+rVV10 elastic constants in VASP, 6 runs (100 to 103 atoms): 569 to 1,591 s each on 16 vCPUs (AMD EPYC).", "HSE06 levels in VASP, 4 runs (101 to 103 atoms): 161 to 331 s each on 16 vCPUs (AMD EPYC, Intel Xeon).", "r²SCAN optical spectrum in VASP, 4 runs (101 to 103 atoms): 376 to 798 s each on 16 vCPUs (AMD EPYC, Intel Xeon)."]}